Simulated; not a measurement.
{"formula": "Ti3Si4", "space_group": "Cmcm", "property": "optical response and colour of a metal", "method": {"name": "r²SCAN", "program": "dft", "known_error": "In our tests on 21 metals, its reflectance near 633 nm missed the measured one by 4 percentage points in the median, but by 19 to 28 in copper, TiN and AuAl₂, and in an earlier test by 38 in VN."}, "notes": ["The spectrum is that of independent particles, without local fields or spin–orbit coupling. The free electrons' damping isn't calculated, but taken as 0.1 eV. The transitions between bands are smeared by 0.1 eV, and their lifetimes, which would smooth peaks and dips, are left out.", "A reflectance is a flat surface's at normal incidence, and the colour is that of its mirror reflection in daylight. They and ε are means over polarisations. The film is free-standing and has that mean ε, and the sunlight is AM1.5G. The sphere is far smaller than the wavelength, and a value for a range is a mean over photon energy.", "The lowest plasmon is taken as the first energy at which ε₁ rises through zero with an ε₂ under 2, or under 5 if that zero is sharp. The strongest peak of energy loss can lie far higher. Over 8 eV ε₁ often grazes zero, so the plasmon can be many eV wide, and another zero could have counted. Its energy hasn't been tested against measurement."], "structure": {"cell": {"a": 3.497, "b": 9.249, "c": 12.663}, "sites": [["Ti", "4c", 0, 0.0531, 0.25], ["Ti", "8f", 0, 0.33, 0.0966], ["Si", "4a", 0, 0, 0], ["Si", "4c", 0, 0.779, 0.25], ["Si", "8f", 0, 0.3827, 0.6071]], "relaxed_in": "r²SCAN", "starting_structure": "a calculated one from the Alexandria database"}, "values": {"unscreened_plasma_energy_of_free_electrons_eV": 2.89, "least_unscreened_plasma_energy_over_polarisations_eV": 2.19, "polarisation_of_plasmon_and_onset": "along c", "lowest_plasmon_eV": 19.09, "interband_onset_eV": null, "reflectance_percent": {"450 nm": 48, "550 nm": 51, "633 nm": 54, "650 nm": 54}, "permittivity_at_633_nm": {"ε1": 2.7, "ε2": 23}, "interband_ε2": {"0.5 eV": 67, "0.75 eV": 48, "1 eV": 35, "1.25 eV": 29, "1.5 eV": 26, "2 eV": 22, "3 eV": 17, "5 eV": 14}, "colour_CIELAB": {"L*": 77, "a*": 2, "b*": 3, "C*": 4}, "sunlight_absorbed_by_an_opaque_piece_percent": 44, "daylight_through_a_10_nm_film_percent": 23, "width_of_hyperbolic_range_eV": 0.0, "absorption_of_a_small_sphere_in_water_um2_per_um3": {"400 to 700 nm": 12, "700 to 1350 nm": 4.8}, "mean_interband_ε2_from_800_to_2500_nm": 39}, "ground_state": {"method": "r²SCAN", "program": "dft", "energy_above_hull_meV_per_atom": 105, "magnetic_order": "none"}, "notes_on_the_results": {"notes": ["The free electrons' plasma energy is 2.89 eV (2.8 along a, 2.2 along b and 3.5 along c). The plasmon is given for light polarised along c, where the crystal conducts best. That polarisation's ε₁ first rises through zero at 1.12 eV, but with an ε₂ of 32 that is too damped to count as a plasmon. The lowest zero that is sharp, or has little loss, is the plasmon at 19.09 eV.", "For light polarised along c, the ε₂ of the transitions between bands is already over 1 at 0.3 eV, the lowest energy that is looked at, so no onset is given. A clear window, in which it stays under 1 just above the plasmon, is looked for only where the plasmon lies under 5 eV.", "At 633 nm, depending on the polarisation, it reflects 50% along a, 55% along b and 56% along c, a contrast of 5 points by the unrounded values.", "The absorption of a small sphere of it in water has no strong, clear peak between 0.5 and 5 eV, but rises to 36 μm² per μm³ by 5 eV. The sphere's plasmon needs ε₁ near −3.5 and a small ε₂.", "From 4.71 eV to 5.24 eV, ε₁ is negative for one polarisation and positive for another, and that is the widest of several such stretches. But to count as hyperbolic it has to be larger in size than ε₂ in both, and no such range is 0.05 eV wide. Within that stretch it comes nearest at 5.13 eV, where ε is 1.6 + 17i along a, −1.1 + 13i along b and 0.96 + 13i along c."]}, "run_times": {"this_property": ["r²SCAN single point with independent-particle optics (14 atoms, 300 k-points, 93 empty bands): 27 min on 4 vCPUs (AMD EPYC)."]}}